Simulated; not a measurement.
{"formula": "Pd2AgSn8", "space_group": "C2/m", "property": "relaxed structure and formation energy", "method": {"name": "r²SCAN", "program": "dft", "known_error": "On alloys and other crystals with few anions or none in our tests, it missed measured formation enthalpies by 0.05 eV per atom and volumes by 1.5% on average. Its competing phases and elements may have used any of our builds. Put on one zero, their energies agreed within 0.13 meV per atom in nine of ten, but about one magnetic run in fifty ended in another state."}, "notes": ["The values with spin–orbit coupling rest on a further run, with no atom moved. All the others leave it out.", "The hull is built from a list of measured and predicted phases of these elements, in the same method. Most of those were relaxed by a learned potential and then loosely by DFT, which in a few left the potential's cell as it was.", "In our tests the cohesive energies of 22 transition metals missed by 0.4 eV per atom on average, and a compound carries its elements' errors in proportion.", "The states at the Fermi level are averaged over about 0.1 eV.", "A label such as Sn1 counts that element's sites, in the structure's order.", "The formation energy is relative to fcc Pd (ferromagnetic in r²SCAN, unlike the real metal; the moments lower that metal by about 10 meV per Pd atom), fcc Ag and grey Sn.", "Our list of phases has no other structure of this formula, so none was compared.", "r²SCAN puts grey tin, the reference for Sn, about 0.1 eV per atom too far below white tin, the metal (against the real difference in Mehl et al., arXiv:2010.07168). So a metal's formation energy can be about 0.1 eV too high for each Sn atom, as our fit to measured intermetallics also finds, with a wide scatter. That changes its energy above the hull only where elemental Sn is a competing phase."], "structure": {"cell": {"a": 8.636, "b": 10.988, "c": 5.828, "beta": 104.03}, "sites": [["Pd", "4g", 0, 0.3127, 0], ["Ag", "2c", 0, 0, 0.5], ["Sn", "4h", 0, 0.2623, 0.5], ["Sn", "4i", 0.3271, 0, 0.7406], ["Sn", "8j", 0.2178, 0.1363, 0.1616]], "relaxed_in": "r²SCAN", "before_relaxation": {"source": "a calculated one from the Alexandria database", "space_group": "C2/m", "cell": {"a": 8.677, "b": 11.225, "c": 5.744, "beta": 103.41}, "sites": [["Pd", "4g", 0, 0.3153, 0], ["Ag", "2c", 0, 0, 0.5], ["Sn", "4h", 0, 0.2589, 0.5], ["Sn", "4i", 0.3326, 0, 0.7201], ["Sn", "8j", 0.2143, 0.1347, 0.1533]]}}, "values": {"formation_energy_eV_per_atom": -0.049, "energy_above_hull_meV_per_atom": 136, "cohesive_energy_eV_per_atom": 3.43, "band_gap_eV": 0.0, "states_at_fermi_level_per_eV_per_atom": 0.41, "unenhanced_sommerfeld_coefficient_mJ_per_K2_per_mol_of_atoms": 0.98, "density_g_per_cm3": 7.86, "volume_Å3_per_atom": 24.39, "magnetic_order": "none", "formation_energy_with_spin_orbit_eV_per_atom": -0.044, "band_gap_with_spin_orbit_eV": 0.0, "states_at_fermi_level_with_spin_orbit_per_eV_per_atom": 0.41, "dimensions_of_bonding": 3, "is_polar": false, "nearest_neighbours_Å": {"Pd–Sn": 2.71, "Ag–Sn": 2.83}, "neighbours": {"Pd": "8 Sn at 2.71 to 2.97 Å", "Ag": "8 Sn (2 at 2.83, 2 at 2.88 and 4 at 3.39 Å)", "Sn1": "1 Ag at 2.88 Å, 6 Sn (2 at 2.96, 2 at 3.34 and 2 at 3.47 Å) and 2 Pd at 2.97 Å", "Sn2": "2 Pd at 2.77 Å, 1 Ag at 2.83 Å and 4 Sn (2 at 3.21 and 2 at 3.47 Å)", "Sn3": "2 Pd at 2.71 and 2.87 Å, 5 Sn at 2.96 to 3.34 Å and 1 Ag at 3.39 Å"}, "lowest_mixture_of_other_formulas": [{"formula": "PdSn2", "space_group": "Fm-3m", "share_of_atoms": 0.545, "formation_energy_eV_per_atom": -0.338, "structure_is_by_analogy": true}, {"formula": "Sn", "share_of_atoms": 0.364}, {"formula": "Ag", "share_of_atoms": 0.091}], "energy_above_that_mixture_meV_per_atom": 136}, "notes_on_the_results": {"notes": ["DFT reaches this structure both by itself and after a learned potential has taken the relaxation's first steps. No distortion of lower symmetry was looked for, except any that an order of spins or orbitals brings, so the crystal may be unstable against one.", "The PdSn₂ in the mixture lies 7 meV per atom below a measured form, which is in space group I4_1/acd (COD 1536200).", "No moments survive from a start with parallel spins."]}, "run_times": {"relaxation_and_ground_state": ["The learned potential PET-MAD, first guess at the structure, which DFT may not use (11 atoms): 12 s on 4 vCPUs (AMD EPYC).", "r²SCAN single point, 3 runs (11 atoms): from 12 s (147 k-points, light settings) to 15 s (36 k-points, spin-polarised) on 4 vCPUs (AMD EPYC), summing to 41 s.", "r²SCAN single point, 2 runs (11 atoms): 8 s (147 k-points, spin-polarised, light settings) and 13 s (360 k-points) on 16 vCPUs (AMD EPYC).", "r²SCAN relaxation, 3 runs (11 atoms): from 12 s (60 k-points, 6 steps) to 24 s (360 k-points, 5 steps) on 16 vCPUs, summing to 57 s.", "r²SCAN single point with band energies (11 atoms, 200 k-points, bands at 266 k-points): 20 s on 16 vCPUs (AMD EPYC).", "r²SCAN single point with density of states (11 atoms, 80 k-points, 640-point k-mesh for the density of states): 12 s on 16 vCPUs (AMD EPYC).", "r²SCAN+SOC single point with density of states (11 atoms, 80 k-points, 640-point k-mesh for the density of states): 54 s on 16 vCPUs (AMD EPYC).", "Together these used 47 vCPU-minutes."]}}